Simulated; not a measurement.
{"formula": "Na2CaHgSb2", "space_group": "Pmc2_1", "property": "refractive index and optical absorption", "method": {"name": "r²SCAN+rVV10 by independent particles, moved to HSE06's gap, without excitons, local fields, phonons or spin–orbit coupling", "program": "dft", "known_error": "In our tests on 54 crystals with direct gaps over 1.2 eV, it missed the refractive index measured below the gap by 3% on average, while Abbe numbers were about a quarter too high, and absorption near the edge was often only half the measured."}, "notes": ["If p, d or f levels of Hg and Sb form a band edge, spin–orbit coupling mixes them, which can shrink the spread between polarisations.", "The remaining notes are on the crystal's structure and ground state.", "The ground state's two gaps alone don't show whether spin–orbit coupling has inverted the bands.", "With spin–orbit coupling a gap in r²SCAN+rVV10 is usually too narrow, unless the bands are inverted, so it needn't be nearer the real one than the gap without."], "caution": "Some of these results are doubtful; see the notes after them.", "structure": {"cell": {"a": 4.638, "b": 9.068, "c": 7.805}, "sites": [["Na", "2a", 0, 0.1727, 0], ["Na", "2b", 0.5, 0.076, 0.3187], ["Ca", "2a", 0, 0.4454, 0.378], ["Hg", "2b", 0.5, 0.3083, 0.7218], ["Sb", "2a", 0, 0.1544, 0.602], ["Sb", "2b", 0.5, 0.3802, 0.0962]], "relaxed_in": "r²SCAN+rVV10", "starting_structure": "a calculated one from the Alexandria database"}, "values": {"refractive_index_at_long_wavelengths": 3.61, "electronic_permittivity": 13.0, "refractive_index_at_589_nm": 4.33, "refractive_index_at_589_nm_by_polarisation": {"along a": 3.98, "along b": 4.42, "along c": 4.58}, "birefringence_at_long_wavelengths": 0.304, "birefringence_at_589_nm": 0.607, "abbe_number": null, "onset_of_direct_absorption_at_1_per_μm_eV": 0.61, "onset_above_band_gap_eV": 0.19, "onset_of_direct_absorption_at_10_per_μm_eV": 1.69, "direct_absorption_at_589_nm_per_μm": 35, "efficiency_of_an_ideal_solar_cell_0.5_μm_thick_by_direct_absorption_percent": 9.8}, "ground_state": {"method": "r²SCAN+rVV10", "program": "dft", "energy_above_hull_meV_per_atom": 0, "magnetic_order": "none"}, "notes_on_the_results": {"notes": ["Every transition is moved up by 0.17 eV, which makes the least direct gap 0.46 eV, as in HSE06. The band gap in HSE06 is 0.42 eV, and without phonons nothing is absorbed between the two.", "The transition across r²SCAN+rVV10's least direct gap, at Γ, is allowed: its Kane energy 2|p|²/m is 1.30 eV, as a mean over polarisations (3.9 along a, 0.00 along b and 0.00 along c). Another strong transition lies only 0.15 eV higher, and isn't counted.", "Some polarisation reaches 1 per μm at 0.49 eV, and at 0.91 eV all of them do, a spread of 0.42 eV. By axis, it is first reached at 0.49 eV along a, 0.91 eV along b and 0.63 eV along c.", "Up to 7 eV, the mean ε₂, smoothed by 0.1 eV, has peaks of 15 at 2.4 eV and 16 at 3.6 eV.", "Light of 589 nm lies above the direct gap, so the index there is the real part of a complex one, which we haven't tested and which can change fast with the wavelength. The mean index doesn't rise from 656 nm to 486, where it is 4.44 and 3.53, so it has no Abbe number.", "Sunlight (AM1.5G) offers 66.8 mA/cm² above the band gap of 0.42 eV, of which a film 500 nm thick on a mirror, with no reflection at its front, absorbs 62.0. With only the radiative loss of a perfect absorber with that gap, a film's efficiency would be 9.8%.", "Spin–orbit coupling, which is left out, narrows the least direct gap by 0.18 eV, and may move the onsets by as much. A solar cell's efficiency could be far from this one.", "Spin–orbit coupling may invert these bands, which would make this spectrum's edge false.", "The onsets share the error of HSE06's gap. In our tests on 27 semiconductors to which it gave under 1 eV, HSE06 missed the measured gap by 0.2 eV on average.", "The remaining notes are on the crystal's structure and ground state.", "In r²SCAN+rVV10, a gap as narrow as this crystal's is often half the real one, or less."]}, "run_times": {"this_property": ["HSE06 single point with band energies, 2 runs (12 atoms, 54 k-points): 21 s (bands at 5 k-points) and 43 s (bands at 6 k-points) on 16 vCPUs.", "r²SCAN+rVV10 single point with independent-particle optics (12 atoms, 108 k-points, 147 bands, k·p interpolation between the k-points): 3.4 min on 4 vCPUs (Intel Xeon).", "r²SCAN+rVV10 single point with independent-particle optics (12 atoms, 108 k-points, 1 k-point for the optics, 26 empty bands): 93 s on 4 vCPUs (Intel Xeon).", "Together these used 37 vCPU-minutes."]}}